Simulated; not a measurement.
{"formula": "Ti7MoN8", "space_group": "Fm-3m", "property": "electric field gradients and quadrupole couplings", "method": {"name": "r²SCAN", "program": "dft", "known_error": "In our tests on 74 crystals, 83 quadrupole couplings of various elements lay typically 10% from the measured ones, and within 25% four times in five, though small ones can be far off."}, "notes": ["The gradients are for atoms at rest. Vzz is the tensor's principal value of largest size. A coupling is the size of eQVzz/h, for the isotope's tabulated quadrupole moment Q (Stone, IAEA, INDC(NDS)-0833, 2021). A site's number counts its element's sites in the structure's order."], "structure": {"cell": {"a": 8.484}, "sites": [["Ti", "4a", 0, 0, 0], ["Ti", "24d", 0, 0.25, 0.25], ["Mo", "4b", 0.5, 0.5, 0.5], ["N", "8c", 0.25, 0.25, 0.25], ["N", "24e", 0.2448, 0, 0]], "relaxed_in": "r²SCAN", "starting_structure": "an ordered model of a disordered alloy, made by putting other elements into a structure from the Materials Project or the Crystallography Open Database and relaxing it with the learned potential PET-OMat"}, "values": {"sites": {"Ti1": {"Vzz_1e21_V_per_m2": 0.0}, "Ti2": {"Vzz_1e21_V_per_m2": 0.97, "asymmetry": 0.27, "isotope": "49Ti", "quadrupole_coupling_size_MHz": 5.82, "highest_NQR_line_MHz": 1.24}, "Mo": {"Vzz_1e21_V_per_m2": 0.0}, "N1": {"Vzz_1e21_V_per_m2": 0.0}, "N2": {"Vzz_1e21_V_per_m2": 0.58, "asymmetry": 0.0, "Vzz_axis": "along ⟨100⟩ (along its bonds to Mo and Ti)", "isotope": "14N", "quadrupole_coupling_size_MHz": 0.284, "highest_NQR_line_MHz": 0.213}}}, "ground_state": {"method": "r²SCAN", "program": "dft", "energy_above_hull_meV_per_atom": 29, "magnetic_order": "none"}, "notes_on_the_results": {"notes": ["By Löwdin's projections, N2's p orbital along the axis of Vzz holds 1.41 electrons, and the two across it 1.44 each on average. These counts move charge from anions to cations, so they compare only between sites with like neighbours, and to about 0.03 electron. In our tests an imbalance of under 0.2 electron followed the gradient poorly.", "At Ti2, a coarser mesh of k-points may change the gradient by up to a quarter, or by 0.04 × 10²¹ V/m² where it is small."]}, "run_times": {"this_property": ["r²SCAN single point with electric field gradients, 2 runs (16 atoms): 10 s (9×9×9 k-mesh) and 13 s (11×11×11 k-mesh) on 4 vCPUs (AMD EPYC).", "r²SCAN single point (16 atoms, 11×11×11 k-mesh): 36 s on 4 vCPUs (Intel Xeon).", "Together these used 3.9 vCPU-minutes."]}}